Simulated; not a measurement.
{"formula": "Ba2SrO3", "space_group": "P-3m1", "property": "Seebeck coefficient against doping and temperature", "of": {"carriers": "electrons"}, "method": {"name": "Boltzmann equation at a constant relaxation time, on r²SCAN's bands with spin–orbit coupling", "program": "The DFT code and BoltzTraP2 26.3.1", "known_error": "In our only tests with gaps over 1 eV in r²SCAN, on three oxides and TiCoSb, whose gaps reach 2.2 eV, it fell short of all 14 measured coefficients, typically by a third. Our checks add no k-points between the lines that a note describes, so a value can occasionally be off by several times what they show, above all where many bands cross near an edge, as in a supercell."}, "notes": ["Each mass is that of one parabolic band with as many electrons and the same conductivity or Seebeck coefficient.", "The values without an axis are for grains of all orientations side by side.", "While one sign of carrier conducts, the coefficient depends on how the relaxation time changes with energy, and not on its length. The second set of values has scattering in proportion to the density of states, which in doped crystals missed measurements by more, nearly always falling short, and sometimes had the wrong sign.", "The highest power factor is sought among the dopings of 10¹⁷ to 10²¹ per cm³ that give the coefficient the carriers' own sign, and leave the Fermi level within 0.5 eV of the gap.", "Doping only moves the Fermi level in the static crystal's bands, which is crude at 10²¹ per cm³. Phonon drag and polarons are left out, and whether the crystal can be so doped or so heated isn't calculated.", "The remaining notes are on the crystal's structure and ground state.", "The gap in r²SCAN is typically 20 to 30% too narrow, by our tests."], "structure": {"cell": {"a": 3.822, "c": 9.419}, "sites": [["Ba", "2d", "1/3", "2/3", 0.3265], ["Sr", "1a", 0, 0, 0], ["O", "1b", 0, 0, 0.5], ["O", "2d", "1/3", "2/3", 0.8467]], "relaxed_in": "r²SCAN", "starting_structure": "a calculated one from the Open Quantum Materials Database"}, "values": {"net_doping_per_cm3": [1e+18, 1e+19, 1e+20, 1e+21], "seebeck_coefficient_microvolt_per_K": {"300 K": [-520, -323, -143, -37], "600 K": [-609, -411, -220, -71], "900 K": [-661, -463, -268, -101]}, "seebeck_coefficient_with_scattering_by_density_of_states_microvolt_per_K": {"300 K": [-475, -280, -108, -21], "600 K": [-564, -366, -178, -44], "900 K": [-614, -416, -224, -67]}, "seebeck_coefficient_by_axis_microvolt_per_K": {"a": {"300 K": [-520, -324, -143, -38], "600 K": [-610, -412, -221, -74], "900 K": [-664, -466, -271, -106]}, "c": {"300 K": [-519, -322, -142, -35], "600 K": [-607, -409, -217, -64], "900 K": [-655, -457, -262, -87]}}, "conductivity_over_relaxation_time_1e18_per_ohm_m_s": {"300 K": [0.053, 0.53, 5.3, 50], "600 K": [0.052, 0.52, 5.2, 49], "900 K": [0.051, 0.51, 5.1, 48]}, "conductivity_over_relaxation_time_by_axis_1e18_per_ohm_m_s": {"a": {"300 K": [0.055, 0.55, 5.5, 52], "600 K": [0.055, 0.55, 5.4, 52], "900 K": [0.054, 0.54, 5.4, 52]}, "c": {"300 K": [0.049, 0.49, 4.8, 44], "600 K": [0.048, 0.48, 4.7, 42], "900 K": [0.046, 0.46, 4.5, 40]}}, "fermi_level_above_the_conduction_band_bottom_eV": {"300 K": [-0.09, -0.03, 0.05, 0.29], "600 K": [-0.24, -0.12, 0.02, 0.28], "900 K": [-0.4, -0.22, -0.03, 0.27]}, "conductivity_mass_in_electron_masses": {"300 K": [0.53, 0.53, 0.53, 0.57], "600 K": [0.54, 0.54, 0.54, 0.58], "900 K": [0.55, 0.55, 0.55, 0.59]}, "seebeck_mass_in_electron_masses": {"300 K": [1.2, 1.2, 1.2, 1.2], "600 K": [1.2, 1.2, 1.2, 1.2], "900 K": [1.2, 1.2, 1.2, 1.2]}, "highest_power_factor_over_relaxation_time_1e10_W_per_m_K2_s": {"300 K": 11, "600 K": 30, "900 K": 52}, "doping_at_that_power_factor_per_cm3": {"300 K": 1e+20, "600 K": 3e+20, "900 K": 5e+20}, "seebeck_coefficient_at_that_power_factor_microvolt_per_K": {"300 K": -133, "600 K": -135, "900 K": -140}, "gap_of_these_bands_eV": 2.73}, "ground_state": {"method": "r²SCAN", "program": "dft", "energy_above_hull_meV_per_atom": 21, "magnetic_order": "none"}, "notes_on_the_results": {"notes": ["The bands have a gap of 2.73 eV, against a gap of 2.77 eV without spin–orbit coupling.", "Within 0.3 eV of their bottom, the conduction bands have minima at M (3 valleys). Valleys with a barrier of under 15 meV between them count as one. Where two bands cross, the interpolation can make the crossing look like a valley.", "The sums count the calculated bands' states within 1.2 eV of the band edges, with BoltzTraP2's limit on the Fermi function's argument (fd._FD_XMAX) set to 60. For the second set, our script finds the mean squared velocity at each energy in bins of 0.005 meV, on up to eight randomly shifted k-meshes.", "BoltzTraP2 interpolated the bands from 431 k-points that symmetry leaves distinct, and misses further points near the edges by about 1 meV. The crystal's lattice planes lie up to 9.4 Å apart, so each k-point near a band edge was put on a line of 16 across the zone, at right angles to those planes. As a check, the sums were repeated with lines of half as many, and with a Fourier series that is smoother from one line to the next, each time with other random shifts. That changes the given tables of Seebeck coefficients and conductivities by 1% or less, with a coefficient's size taken as at least 86 μV/K and at most 500."]}, "run_times": {"this_property": ["r²SCAN+SOC single point with band energies, 2 runs (6 atoms, 72 k-points): 7 s (bands at 50 k-points) and 10 s (bands at 100 k-points) on 16 vCPUs (AMD EPYC).", "r²SCAN+SOC single point with band energies (6 atoms, 72 k-points, bands at 34 k-points): 15 s on 4 vCPUs (AMD EPYC).", "r²SCAN+SOC single point with band energies, 2 runs (6 atoms, 72 k-points): 73 s (bands at 141 k-points) and 74 s (bands at 140 k-points) on 4 vCPUs (Intel Xeon).", "BoltzTraP2, band interpolation and Boltzmann transport, 3 runs (6 atoms, 10 bands): from 28 s (271 irreducible k-points) to 32 s (431 irreducible k-points) on 4 vCPUs (AMD EPYC), summing to 90 s.", "BoltzTraP2, band interpolation and search for valleys (6 atoms, 10 bands, 156 irreducible k-points): 4 s on 4 vCPUs (AMD EPYC).", "Together these used 22 vCPU-minutes."]}}